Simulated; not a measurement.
{"material": "Pb(111) on Al-ended V₂AlC(0001) (211 MAX structure)", "family": "metal films on conducting carbides and nitrides", "design": {"metal": "Pb(111)", "substrate": "V2AlC(0001):Al"}, "interface": "Pb(111) on Al-ended V₂AlC(0001) (211 MAX structure)", "metal_structure": "fcc", "model": "A clean film on a clean face, at 0 K. It is strained to a common cell with at least six of its atoms to a layer, and never to a smaller one or a multiple of that, even where the two lattices match, so it usually meets the face at many different sites. The work of adhesion is the work to part them, or twice the metal's surface energy if that is less. The contact angle follows from it by the Young–Dupré equation.", "method": "r²SCAN+rVV10 with PAW at 450 eV, in the DFT code. The learned potential PET-MAD searched for the face's reconstruction and the film's placing, and DFT relaxed the lowest that it found, with the ceramic's lower half held and the film's outer layers rigid. There is no dipole correction. Each material's crystal and surface energy, and an insulator's band edges, were calculated once beforehand, and aren't among this design's timed runs.", "check_against_measurements": {"summary": "The work of adhesion was compared with published wetting, mostly read at second hand (Samsonov 1980, Xiao 1996, Nicholas 1998, Frage 2002, and others). Nearly all is of liquid drops, whose works were divided by 0.78, the median ratio of the liquids' measured tensions to the calculated surface energies. Only six pairs on these crystals were scored, too few for a verdict. Changes between Ag, Cu, Co and Ni on TiN were 0.89 J/m² off, against 1.68 for predicting none. The one change of substrate was 2.7 J/m² off, against a single doubtful angle for Co on ZrN, so the least change is supported only for a change of metal. On TiN and TiC, Ag, Cu, Co and Sn came out 0.5 to 1.2 J/m² too high. Pairs that reacted in the laboratory or were disputed were left out, though some are allowed here, such as Co on TiC. The angle was not scored, and the height is unchecked. Those six are all on the rock salt structure. Two that were found later, Cu on Mo₂C and Ag on Ti₂SnC, were missed by 0.1 and 0.2 J/m². The second was calculated to wet fully, so its value is just twice silver's surface energy. The other structures are unchecked, as are films of Sb, Bi and compounds.", "properties": {"work of adhesion": {"bar": "missed, with an error in a change of 1.30 J/m² where at most 0.45 was allowed, on 4 independent changes where 8 were needed", "least_change_taken_as_resolved": "1.5 J/m²"}}}, "warnings": ["This face's ending names its highest atoms, or an ionic crystal's highest cation, which needn't make up its whole outer plane."], "work_of_adhesion_J_per_m2": 0.93, "work_to_part_J_per_m2": 1.33, "work_to_part_before_sides_relax_J_per_m2": 1.43, "work_to_part_by_PET_MAD_J_per_m2": 1.02, "given_back_as_sides_relax_J_per_m2": {"film": 0.1, "ceramic": 0.01}, "contact_angle_degrees": 0, "metal_surface_energy_J_per_m2": 0.47, "ceramic_surface_energy_mean_of_both_faces_J_per_m2": 2.72, "first_layer_above_highest_ceramic_atom_angstrom": 2.67, "first_layer_to_nearest_ceramic_atom": {"Pb–Al": {"least_angstrom": 2.87, "mean_angstrom": 2.93, "film_atoms": 9, "film_atoms_near_the_least": 9, "near_means_within_angstrom": 0.35}, "Pb–V": {"least_angstrom": 4.77, "mean_angstrom": 4.93, "film_atoms": 9, "film_atoms_near_the_least": 8, "near_means_within_angstrom": 0.35}, "Pb–C": {"least_angstrom": 5.9, "mean_angstrom": 6.03, "film_atoms": 9, "film_atoms_near_the_least": 9, "near_means_within_angstrom": 0.35}}, "in_the_top_angstrom_of_a_cell_of_the_bare_face": "1 Al", "area_angstrom2": 93.4, "film_principal_strains": [-0.0119, -0.0119], "angle_as_laid_between_film_shortest_in_plane_bond_and_face_shortest_repeat_degrees": 13.9, "k_mesh": [3, 3, 1], "crystals": ["V₂AlC is indexed in P63/mmc, with a = 2.880 Å, c = 13.098 Å, as DFT relaxed it. It started from the Materials Project's entry mp-1025497, which PET-MAD relaxed first."], "structure_relaxed_by_PET_MAD": {"cell_angstrom": [[-10.08, 2.494, 0.0], [-7.2, -7.482, 0.0], [0.0, 0.0, 33.591]], "elements": ["Al", "Al", "Al", "Al", "Al", "Al", "Al", "Al", "Al", "Al", "Al", "Al", "Al", "V", "V", "V", "V", "V", "V", "V", "V", "V", "V", "V", "V", "V", "C", "C", "C", "C", "C", "C", "C", "C", "C", "C", "C", "C", "C", "V", "V", "V", "V", "V", "V", "V", "V", "V", "V", "V", "V", "V", "Al", "Al", "Al", "Al", "Al", "Al", "Al", "Al", "Al", "Al", "Al", "Al", "Al", "V", "V", "V", "V", "V", "V", "V", "V", "V", "V", "V", "V", "V", "C", "C", "C", "C", "C", "C", "C", "C", "C", "C", "C", "C", "C", "V", "V", "V", "V", "V", "V", "V", "V", "V", "V", "V", "V", "V", "Pb", "Pb", "Pb", "Pb", "Pb", "Pb", "Pb", "Pb", "Pb", "Pb", "Pb", "Pb", "Pb", "Pb", "Pb", "Pb", "Pb", "Pb", "Pb", "Pb", "Pb", "Pb", "Pb", "Pb", "Pb", "Pb", "Pb", "Pb", "Pb", "Pb", "Pb", "Pb", "Pb", "Pb", "Pb", "Pb"], "positions_angstrom": [[-7.208, 0.824, 16.411], [-12.954, -4.181, 16.428], [-11.489, -1.664, 16.404], [-4.316, 0.834, 16.43], [-10.078, -4.171, 16.44], [-8.641, -1.658, 16.412], [-8.645, -6.647, 16.436], [-7.223, -4.154, 16.431], [-5.778, -1.643, 16.402], [-15.859, -4.183, 16.402], [-4.325, -4.161, 16.426], [-2.87, -1.642, 16.431], [-10.072, 0.83, 16.411], [-12.959, -5.818, 14.302], [-11.52, -3.321, 14.297], [-10.083, -0.826, 14.291], [-10.081, -5.819, 14.305], [-8.64, -3.327, 14.304], [-7.203, -0.836, 14.293], [-7.197, -5.823, 14.298], [-5.757, -3.335, 14.289], [-4.325, -0.837, 14.295], [-14.393, -3.321, 14.287], [-12.968, -0.831, 14.285], [-1.445, -0.832, 14.302], [-8.635, 1.661, 14.292], [-14.399, -4.989, 13.157], [-12.96, -2.494, 13.154], [-11.524, 0.002, 13.157], [-11.52, -4.988, 13.163], [-10.081, -2.494, 13.161], [-8.642, -0.001, 13.156], [-8.642, -4.99, 13.164], [-7.203, -2.499, 13.158], [-5.762, -0.0, 13.16], [-5.761, -4.992, 13.155], [-4.324, -2.495, 13.154], [-2.884, 0.0, 13.163], [-0.003, -0.001, 13.161], [-7.2, 0.829, 12.029], [-12.958, -4.161, 12.029], [-11.52, -1.665, 12.028], [-4.322, 0.83, 12.032], [-10.08, -4.16, 12.032], [-8.642, -1.667, 12.029], [-8.643, -6.654, 12.032], [-7.204, -4.162, 12.03], [-5.763, -1.665, 12.028], [-15.842, -4.161, 12.029], [-4.322, -4.16, 12.024], [-2.882, -1.662, 12.028], [-10.083, 0.831, 12.029], [-12.96, -5.82, 9.853], [-11.52, -3.325, 9.853], [-10.08, -0.831, 9.853], [-10.08, -5.82, 9.853], [-8.64, -3.325, 9.853], [-7.2, -0.831, 9.853], [-7.2, -5.82, 9.853], [-5.76, -3.325, 9.853], [-4.32, -0.831, 9.853], [-14.4, -3.325, 9.853], [-12.96, -0.831, 9.853], [-1.44, -0.831, 9.853], [-8.64, 1.663, 9.853], [-7.202, 0.833, 7.694], [-12.962, -4.155, 7.694], [-11.522, -1.661, 7.694], [-4.322, 0.833, 7.694], [-10.082, -4.155, 7.694], [-8.642, -1.661, 7.694], [-8.642, -6.65, 7.694], [-7.202, -4.155, 7.694], [-5.762, -1.661, 7.694], [-15.842, -4.155, 7.694], [-4.322, -4.155, 7.694], [-2.882, -1.661, 7.694], [-10.082, 0.833, 7.694], [-14.402, -4.986, 6.545], [-12.962, -2.492, 6.545], [-11.522, 0.002, 6.545], [-11.522, -4.986, 6.545], [-10.082, -2.492, 6.545], [-8.642, 0.002, 6.545], [-8.642, -4.986, 6.545], [-7.202, -2.492, 6.545], [-5.762, 0.002, 6.545], [-5.762, -4.986, 6.545], [-4.322, -2.492, 6.545], [-2.882, 0.002, 6.545], [-7.202, -7.48, 6.545], [-12.962, -5.817, 5.5], [-11.522, -3.323, 5.5], [-10.082, -0.829, 5.5], [-10.082, -5.817, 5.5], [-8.642, -3.323, 5.5], [-7.202, -0.829, 5.5], [-7.202, -5.817, 5.5], [-5.762, -3.323, 5.5], [-4.322, -0.829, 5.5], [-14.402, -3.323, 5.5], [-12.962, -0.829, 5.5], [-1.442, -0.829, 5.5], [-8.642, 1.665, 5.5], [-16.022, -0.322, 19.089], [-13.558, 2.29, 19.153], [-18.344, -2.73, 19.137], [-12.624, -0.92, 19.022], [-10.104, 1.51, 19.265], [-14.81, -3.557, 19.064], [-19.356, 0.67, 19.271], [-16.886, 3.044, 19.293], [-21.637, -1.878, 19.149], [-17.873, -0.717, 22.274], [-15.361, 1.678, 22.254], [-20.214, -3.286, 22.294], [-14.459, -1.596, 22.33], [-11.983, 0.887, 22.279], [-16.849, -4.011, 22.244], [-21.25, 0.012, 22.256], [-18.782, 2.559, 22.275], [-23.604, -2.496, 22.283], [-19.761, -1.313, 25.231], [-17.361, 1.181, 25.231], [-14.961, 3.675, 25.231], [-16.401, -2.144, 25.231], [-14.001, 0.35, 25.231], [-11.601, 2.844, 25.231], [-13.041, -2.976, 25.231], [-10.641, -0.482, 25.231], [-8.241, 2.013, 25.231], [-15.921, -0.204, 28.092], [-13.521, 2.29, 28.092], [-18.321, -2.699, 28.092], [-12.561, -1.036, 28.092], [-10.161, 1.458, 28.092], [-14.961, -3.53, 28.092], [-19.281, 0.627, 28.092], [-16.881, 3.121, 28.092], [-21.681, -1.867, 28.092]]}, "structure_relaxed_by_DFT": {"cell_angstrom": [[-10.08, 2.494, 0.0], [-7.2, -7.482, 0.0], [0.0, 0.0, 33.591]], "elements": ["Al", "Al", "Al", "Al", "Al", "Al", "Al", "Al", "Al", "Al", "Al", "Al", "Al", "V", "V", "V", "V", "V", "V", "V", "V", "V", "V", "V", "V", "V", "C", "C", "C", "C", "C", "C", "C", "C", "C", "C", "C", "C", "C", "V", "V", "V", "V", "V", "V", "V", "V", "V", "V", "V", "V", "V", "Al", "Al", "Al", "Al", "Al", "Al", "Al", "Al", "Al", "Al", "Al", "Al", "Al", "V", "V", "V", "V", "V", "V", "V", "V", "V", "V", "V", "V", "V", "C", "C", "C", "C", "C", "C", "C", "C", "C", "C", "C", "C", "C", "V", "V", "V", "V", "V", "V", "V", "V", "V", "V", "V", "V", "V", "Pb", "Pb", "Pb", "Pb", "Pb", "Pb", "Pb", "Pb", "Pb", "Pb", "Pb", "Pb", "Pb", "Pb", "Pb", "Pb", "Pb", "Pb", "Pb", "Pb", "Pb", "Pb", "Pb", "Pb", "Pb", "Pb", "Pb", "Pb", "Pb", "Pb", "Pb", "Pb", "Pb", "Pb", "Pb", "Pb"], "positions_angstrom": [[-7.197, 0.827, 16.357], [-12.944, -4.171, 16.374], [-11.498, -1.659, 16.364], [-4.31, 0.85, 16.379], [-10.066, -4.175, 16.39], [-8.642, -1.667, 16.357], [-8.654, -6.649, 16.386], [-7.219, -4.164, 16.377], [-5.775, -1.652, 16.353], [-15.855, -4.173, 16.355], [-4.325, -4.161, 16.372], [-2.88, -1.638, 16.377], [-10.081, 0.84, 16.355], [-12.956, -5.817, 14.252], [-11.519, -3.318, 14.25], [-10.087, -0.826, 14.247], [-10.081, -5.818, 14.254], [-8.64, -3.331, 14.254], [-7.203, -0.837, 14.247], [-7.197, -5.823, 14.25], [-5.76, -3.336, 14.238], [-4.326, -0.836, 14.247], [-14.39, -3.322, 14.238], [-12.968, -0.827, 14.236], [-1.449, -0.829, 14.252], [-8.636, 1.665, 14.248], [-14.396, -4.988, 13.124], [-12.956, -2.491, 13.121], [-11.524, 0.005, 13.123], [-11.518, -4.985, 13.129], [-10.079, -2.493, 13.128], [-8.641, 0.0, 13.126], [-8.64, -4.991, 13.129], [-7.202, -2.499, 13.125], [-5.762, 0.0, 13.127], [-5.759, -4.994, 13.121], [-4.326, -2.494, 13.12], [-2.884, 0.002, 13.128], [-0.002, -0.001, 13.128], [-7.2, 0.832, 12.0], [-12.957, -4.156, 11.997], [-11.518, -1.66, 11.997], [-4.322, 0.834, 11.999], [-10.079, -4.156, 11.999], [-8.641, -1.663, 12.0], [-8.642, -6.651, 11.999], [-7.202, -4.16, 11.997], [-5.763, -1.662, 11.998], [-15.84, -4.16, 11.998], [-4.32, -4.157, 11.993], [-2.883, -1.659, 11.996], [-10.081, 0.833, 12.0], [-12.96, -5.82, 9.853], [-11.52, -3.325, 9.853], [-10.08, -0.831, 9.853], [-10.08, -5.82, 9.853], [-8.64, -3.325, 9.853], [-7.2, -0.831, 9.853], [-7.2, -5.82, 9.853], [-5.76, -3.325, 9.853], [-4.32, -0.831, 9.853], [-14.4, -3.325, 9.853], [-12.96, -0.831, 9.853], [-1.44, -0.831, 9.853], [-8.64, 1.663, 9.853], [-7.202, 0.833, 7.694], [-12.962, -4.155, 7.694], [-11.522, -1.661, 7.694], [-4.322, 0.833, 7.694], [-10.082, -4.155, 7.694], [-8.642, -1.661, 7.694], [-8.642, -6.65, 7.694], [-7.202, -4.155, 7.694], [-5.762, -1.661, 7.694], [-15.842, -4.155, 7.694], [-4.322, -4.155, 7.694], [-2.882, -1.661, 7.694], [-10.082, 0.833, 7.694], [-14.402, -4.986, 6.545], [-12.962, -2.492, 6.545], [-11.522, 0.002, 6.545], [-11.522, -4.986, 6.545], [-10.082, -2.492, 6.545], [-8.642, 0.002, 6.545], [-8.642, -4.986, 6.545], [-7.202, -2.492, 6.545], [-5.762, 0.002, 6.545], [-5.762, -4.986, 6.545], [-4.322, -2.492, 6.545], [-2.882, 0.002, 6.545], [-7.202, -7.48, 6.545], [-12.962, -5.817, 5.5], [-11.522, -3.323, 5.5], [-10.082, -0.829, 5.5], [-10.082, -5.817, 5.5], [-8.642, -3.323, 5.5], [-7.202, -0.829, 5.5], [-7.202, -5.817, 5.5], [-5.762, -3.323, 5.5], [-4.322, -0.829, 5.5], [-14.402, -3.323, 5.5], [-12.962, -0.829, 5.5], [-1.442, -0.829, 5.5], [-8.642, 1.665, 5.5], [-16.04, -0.291, 19.013], [-13.549, 2.26, 19.034], [-18.379, -2.682, 19.016], [-12.606, -0.944, 18.992], [-10.098, 1.572, 19.135], [-14.839, -3.538, 18.999], [-19.404, 0.71, 19.144], [-16.898, 3.035, 19.187], [-21.667, -1.904, 19.038], [-17.92, -0.718, 21.986], [-15.412, 1.672, 22.066], [-20.223, -3.276, 22.032], [-14.478, -1.6, 22.08], [-12.006, 0.939, 21.993], [-16.84, -4.026, 22.046], [-21.24, 0.063, 22.062], [-18.795, 2.584, 22.082], [-23.572, -2.507, 22.006], [-19.752, -1.32, 24.955], [-17.352, 1.174, 24.955], [-14.952, 3.668, 24.955], [-16.392, -2.151, 24.955], [-13.992, 0.343, 24.955], [-11.592, 2.837, 24.955], [-13.032, -2.983, 24.955], [-10.632, -0.488, 24.955], [-8.232, 2.006, 24.955], [-15.912, -0.211, 27.816], [-13.512, 2.283, 27.816], [-18.312, -2.706, 27.816], [-12.552, -1.043, 27.816], [-10.152, 1.451, 27.816], [-14.952, -3.537, 27.816], [-19.272, 0.62, 27.816], [-16.872, 3.114, 27.816], [-21.672, -1.874, 27.816]]}, "work_of_adhesion_is_capped": "The calculated work to part is larger than the metal's own work of cohesion, so the work of adhesion is the latter. The work to part is the interface's, and a margin of under about 0.1 J/m² doesn't settle which would break first.", "run_times": ["search of a film's placings with PET-MAD (140 atoms): 58 s on 16 vCPUs (AMD EPYC).", "r²SCAN+rVV10 relaxation of a slab, 5 runs (36 to 140 atoms): 62 to 531 s each on 16 vCPUs (AMD EPYC, Intel Xeon)."]}